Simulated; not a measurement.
{"formula": "CuNiCr4Se8", "space_group": "F-43m", "property": "vacancy", "of": {"defect": "Cu vacancy", "charge": 0}, "method": {"name": "r²SCAN supercell, relaxed in a fixed cell", "program": "dft", "known_error": "In 25 pure metals the vacancy's energy was 0.3 eV from the measured one on average and up to 1.1 eV off; no alloy or metallic compound was checked, and of magnetic compounds only two oxides, whose O vacancies were 0.3 and 0.9 eV too high."}, "notes": ["It is in a ferrimagnetic supercell of 56 atoms that repeats every 10.4 Å.", "In the compound the chemical potential of Cu is at most its element's, and wherever it is lower, the vacancy costs less by as much.", "The remaining notes are on the crystal's structure and ground state.", "Without a U, r²SCAN can turn an insulating sulfide or selenide with moments into a metal, as r²SCAN did GaV₄S₈ in our tests, though most such metals had no gap in HSE06 either.", "r²SCAN can give a metal moments that are too large, or that the real one lacks, and can choose the wrong order."], "structure": {"cell": {"a": 10.362}, "sites": [["Cu", "4a", 0, 0, 0], ["Ni", "4c", 0.25, 0.25, 0.25], ["Cr", "16e", 0.6259, 0.6259, 0.6259], ["Se", "16e", 0.3811, 0.3811, 0.3811], ["Se", "16e", 0.8676, 0.8676, 0.8676]], "relaxed_in": "r²SCAN", "starting_structure": "a calculated one from the Materials Project"}, "values": {"formation_energy_with_its_atom_put_in_its_element_eV": 1.0, "the_same_with_no_atom_moved_eV": 1.04, "element_as": "fcc Cu (space group Fm-3m)", "change_of_net_moment_muB": -0.6}, "ground_state": {"method": "r²SCAN", "program": "dft", "energy_above_hull_meV_per_atom": 2, "magnetic_order": "ferrimagnetic"}, "notes_on_the_results": {"notes": ["Relaxing moves the nearest atoms: 4 Se by 0.02 Å inwards.", "A learned potential (PET-OMat) gave DFT its first guess, and found no other low minimum by pushing the atoms around this vacancy."]}, "run_times": {"this_property": ["The learned potential PET-OMat, relaxations of a supercell with a vacancy (55 atoms, 1 defect position): 23 s on 16 vCPUs (AMD EPYC).", "r²SCAN relaxation in a fixed cell, 2 runs (3×3×3 k-mesh, spin-polarised, 4 steps): 88 s (56 atoms) and 2.2 min (55 atoms) on 16 vCPUs (Intel Xeon).", "r²SCAN single point, 3 runs (spin-polarised): from 24 s (14 atoms, 8×8×8 k-mesh) to 4.6 min (55 atoms, 128 k-points) on 16 vCPUs (Intel Xeon), summing to 6.4 min.", "r²SCAN single point (14 atoms, 108 k-points, spin-polarised): 30 s on 4 vCPUs (Intel Xeon).", "Together these used 2.8 vCPU-hours.", "Its runs, timed or not, include those on the perfect crystal, but not any shared ones behind its element's energy."]}}